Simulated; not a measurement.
{"title": "SiH₄(g) → SiH₃* + H*, at the two atoms of one dimer (bare Ge and bare Sn) on Ge(001)-2×1", "sort": "dissociative adsorption", "process": "epitaxy on Ge from the vapour, or its doping, pretreatment or contamination", "equation": "SiH₄(g) → SiH₃* + H*", "surface": "Ge(001)-2×1: rows of dimers, eight to a cell. It is clean. The site is the two atoms of one dimer (Ge and Sn), which are bare. In the equation, * marks a group on the surface.", "molecules": ["silane"], "series": [{"series": "dissociative adsorption, as the site's atoms change (reaction: SiH₄(g) → SiH₃* + H*; crystal: Ge; face: (001)-2×1; cover of the other sites: none; site: the two atoms of one dimer)", "what_changes": "the site's atoms", "here": "at the two atoms of one dimer (bare Ge and bare Sn)"}, {"series": "dissociative adsorption, as the reaction changes (crystal: Ge; face: (001)-2×1; cover of the other sites: none; at the two atoms of one dimer (bare Ge and bare Sn))", "what_changes": "the reaction", "here": "SiH₄(g) → SiH₃* + H*"}, {"series": "dissociative adsorption, as the cover of the other sites changes (reaction: SiH₄(g) → SiH₃* + H*; crystal: Ge; face: (001)-2×1; at the two atoms of one dimer (bare Ge and bare Sn))", "what_changes": "the cover of the other sites", "here": "none"}, {"series": "dissociative adsorption, as the site changes (reaction: SiH₄(g) → SiH₃* + H*; crystal: Ge; face: (001)-2×1; cover of the other sites: none; site's atoms: Ge and Sn)", "what_changes": "the site", "here": "at the two atoms of one dimer (bare Ge and bare Sn)"}], "method": {"slab": "The slab has 7 atomic layers, and was built at the bulk's r²SCAN+rVV10 lattice constants. Its lowest two layers are held, as is the underside's ending of H. The top's reconstruction and cover were chosen, and weren't tested against others. For this record DFT relaxed all but the 64 held atoms of the slab's 144 (SnGe₁₁₁H₃₂), in a periodic cell of 16.00 by 16.00 Å at 90° (2.56 nm²) that is 25 Å high.", "dft": "Plane-wave PAW DFT in our DFT code, with a cutoff of 510 eV (around which the plane waves fade out), the single k-point (0.25, 0.25), Gaussian smearing of 0.02 eV and a dipole correction. Each gas is one molecule in a box, at the same cutoff. Structures were converged on r²SCAN+rVV10's own forces, to 0.03 eV/Å unless a doubt says otherwise, by our optimiser, in which a learned potential only chooses the next point. Each energy is then a single point with a search for lower electronic states, magnetic ones included. The values in HSE06-D3(BJ), rev-vdW-DF2 and RPBE are such single points on r²SCAN+rVV10's structures, and not those methods' own minima or saddles. RPBE has no dispersion term, so can put a state that dispersion binds, as it does a large adsorbed molecule, far too high.", "search": "Paths were searched with the potential PET-MAD (PET-MAD-S 1.6, learned from r²SCAN without spin), with D3(BJ) added. From 2 choices of reacting atoms it relaxed 203 poses with the bonds half made, tried to climb from 30 of them to saddles, and drove the bonds from 52 other starts, and found 51 paths, repeats included. The choices were of these sorts: SiH₃ goes to the Ge atom and H to the Sn atom; SiH₃ goes to the Sn atom and H to the Ge atom. Some of those tries were on this slab with its other bare atoms of group IV capped by H, since the potential can let them catch the fragments. A saddle from there was only a first guess on the bare slab. 2 of the lowest paths were then tried in DFT. The record gives one that runs downhill from the gas if there is one, and otherwise the lowest, preferring those without side reactions. Each saddle has a negative curvature in DFT, and was followed down on both sides. A lower path, or another reaction altogether, may exist. Any barrier between the gas and the path's start wasn't searched for in DFT.", "zero_point_terms": "They are harmonic, from the vibrations of 11 atoms at and around the reacting bonds, with all the others held. Each is for r²SCAN+rVV10's own states, and needn't suit a method whose value is between others.", "warnings": "The optimiser's points go through the program's interface for dynamics, which can warn of a trajectory's energy whenever the search jumps to an unrelated structure. A real change of electronic state at a given structure shows against its single point, and is then listed as a doubt."}, "known_errors": ["This sort of step missed our check against measurements. Against 3 measured activation energies of hydrides' and HCl's sticking on Si(001) and Ge(001), with zero-point terms added and the lowest of our mechanisms for each, r²SCAN+rVV10 was off by 0.33 eV on average (98% of their mean size), and too low in each. On the same structures the error was 0.26 eV (77%) in HSE06-D3(BJ), 0.21 eV (62%) in rev-vdW-DF2, 0.19 eV (57%) in RPBE. An apparent activation energy of sticking is only a rough measure of the saddle's energy from the gas.", "In 94 random steps of this kind, a second search with two to four times the tries found a path more than 0.1 eV lower, or one with no barrier, in 6, where barriers averaged 1.0 eV. Six slower ones hadn't ended, and neither search can find a mechanism that wasn't among its routes.", "On our structures, mostly of non-metals, VASP's single points repeated 133 of r²SCAN+rVV10's barriers to 0.008 eV on average (1% of their mean size), and 159 reaction energies to 0.012 eV (1%). A finer k-mesh moved such values by under 0.01 eV on average (under 1%), and by 0.17 eV at most.", "Energies are electronic ones, extrapolated to no smearing, with no zero-point, thermal or entropy terms and no spin–orbit coupling. They hold for this slab and coverage, and the slab's size wasn't varied for this case."], "reacting_bonds": {"site_and_mechanism": "SiH₃ goes to the Sn atom and H to the Ge atom", "bonds_to_form": ["Si145–Sn12", "H146–Ge11"], "bonds_to_break": ["Si145–H146"]}, "outcome": "One saddle was found on the path. After that the atoms had to be dragged into the product's bonding, and fell out of it when they were let go, so the path's end is no minimum.", "values": [{"quantity": "barrier, for a part of the step", "definition": "The energy of the saddle less that of the path's start.", "eV": {"r²SCAN+rVV10": 0.45, "HSE06-D3(BJ)": 0.49, "rev-vdW-DF2": 0.52, "RPBE": 0.57}, "agreement": "The slab's 3 methods with dispersion span 0.07 eV, or 16% of r²SCAN+rVV10's value.", "zero_point_term_to_add_eV": {"r²SCAN+rVV10": -0.04}}, {"quantity": "saddle's energy from the gas, for a part of the step", "definition": "The energy of the saddle less that of the reactants apart. It's negative where the saddle lies below the gas's level.", "eV": {"r²SCAN+rVV10": 0.11, "HSE06-D3(BJ)": 0.07, "rev-vdW-DF2": 0.26, "RPBE": 0.66}, "agreement": "The slab's 3 methods with dispersion agree on the sign, and span 0.19 eV, or 173% of r²SCAN+rVV10's value. RPBE, without dispersion, has the same sign as r²SCAN+rVV10.", "zero_point_term_to_add_eV": {"r²SCAN+rVV10": -0.01}}, {"quantity": "adsorption energy", "definition": "The energy of the path's start less that of the reactants apart. It's negative where the gas binds, before it reacts. Only places near the reacting sites were searched.", "eV": {"r²SCAN+rVV10": -0.34, "HSE06-D3(BJ)": -0.41, "rev-vdW-DF2": -0.26, "RPBE": 0.09}, "agreement": "The slab's 3 methods with dispersion agree on the sign, and span 0.15 eV, or 44% of r²SCAN+rVV10's value. RPBE, without dispersion, has the opposite sign to r²SCAN+rVV10.", "zero_point_term_to_add_eV": {"r²SCAN+rVV10": 0.03}}, {"quantity": "reaction energy to the lowest product found", "definition": "The same equation's energy, to the lowest product of a separate search over sites and conformers, which a learned potential proposed and DFT relaxed. No path to that product was calculated. This case's series take this value. Its route or site, before it relaxed: SiH₃ goes to the Sn atom and H to the Ge atom. In it Ge11 is bonded to H146, Ge23, Ge27 and Sn12; Sn12 is bonded to Si145, Ge28, Ge24 and Ge11; Si145 is bonded to H147, H149, H148 and Sn12; H146 is bonded to Ge11.", "eV": {"r²SCAN+rVV10": -1.21, "HSE06-D3(BJ)": -1.27, "rev-vdW-DF2": -0.84, "RPBE": -0.56}, "agreement": "The slab's 3 methods with dispersion agree on the sign, and span 0.43 eV, or 36% of r²SCAN+rVV10's value. RPBE, without dispersion, has the same sign as r²SCAN+rVV10."}], "notes": ["Where two minima follow each other on the path, the saddle between them wasn't located. They can differ in conformation or in bonding.", "No rate is given, since the barrier or the vibrations that were calculated don't support one.", "HSE06-D3(BJ)'s values are less sure, since the program warned of the path's start (dispersion reference change)."], "states": {"about": "All of these are r²SCAN+rVV10's, unless a key names another method. An atom's number is its place in the cell, and a bonded neighbour is any atom within about 1.3 times the sum of the covalent radii, which at a saddle can be a mere contact. Energies count from the surface before the step, with any arriving gas far away. An imaginary wavenumber is from DFT's curvature along a direction that the optimiser's model gave, so its size is a lower limit. Stiff vibrations are the harmonic ones above 1300 cm⁻¹, of the atoms around the reacting bonds alone. Bader's charges are left out where their basins were doubtful, and on a slab with covalent bonds between like atoms, where their signs can mislead. Löwdin's are on another scale, and are too positive by the electrons that their orbitals miss, as their mean shows. A slab's gap and edges are those of the whole thin slab at its k-points, surface states and underside included, so they aren't the material's own. Those points omit Γ, so they can overstate even the slab's gap, and serve only to compare states. Where a molecule has no bound empty level, its LUMO is a state of its box. The dipole is the whole cell's, and is positive where its positive end is on top.", "in_order": [{"state": "the surface before the step", "is": "a minimum", "bonded_neighbours_Å": {"Ge11": "Ge27 2.43, Ge23 2.43, Sn12 2.74", "Sn12": "Ge24 2.72, Ge28 2.72, Ge11 2.74"}, "loewdin_charges_e": {"Ge11": 0.14, "Sn12": 0.09, "mean of all atoms": 0.03}, "gap_eV": {"r²SCAN+rVV10": 0.74, "HSE06-D3(BJ)": 1.09}, "band_edges_from_the_vacuum_eV": {"r²SCAN+rVV10": {"highest_filled": -5.12, "lowest_empty": -4.38}, "HSE06-D3(BJ)": {"highest_filled": -5.21, "lowest_empty": -4.12}}, "dipole_e_Å": -0.07}, {"state": "the arriving gas", "is": "a molecule of SiH₄", "lengths_Å": {"Si145–H146": 1.48}, "stiff_vibrations_per_cm": [2237, 2242, 2243, 2244], "bonded_neighbours_Å": {"Si145": "H148 1.48, H147 1.48, H146 1.48, H149 1.48", "H146": "Si145 1.48"}, "loewdin_charges_e": {"Si145": 0.56, "H146": -0.08, "mean of all atoms": 0.05}, "homo_lumo_gap_eV": {"r²SCAN+rVV10": 8.81, "HSE06-D3(BJ)": 9.0}}, {"state": "the path's start", "is": "a minimum", "energy_eV": -0.34, "lengths_Å": {"Si145–Sn12": 4.06, "H146–Ge11": 1.98, "Si145–H146": 1.53}, "stiff_vibrations_per_cm": [1918, 2239, 2265, 2274], "bonded_neighbours_Å": {"Ge11": "Ge27 2.45, Ge23 2.45, Sn12 2.77", "Sn12": "Ge28 2.72, Ge24 2.72, Ge11 2.77", "Si145": "H148 1.48, H149 1.48, H147 1.48, H146 1.53", "H146": "Si145 1.53"}, "loewdin_charges_e": {"Ge11": 0.12, "Sn12": 0.06, "Si145": 0.62, "H146": -0.08, "mean of all atoms": 0.03}, "gap_eV": {"r²SCAN+rVV10": 0.75, "HSE06-D3(BJ)": 1.1}, "dipole_e_Å": 0.22}, {"state": "the saddle", "is": "a saddle", "energy_eV": 0.11, "lengths_Å": {"Si145–Sn12": 3.38, "H146–Ge11": 1.62, "Si145–H146": 1.97}, "angles_deg": {"H146–Si145–Sn12": 95, "Si145–H146–Ge11": 88}, "imaginary_wavenumber_per_cm": 269, "stiff_vibrations_per_cm": [1748, 2179, 2214, 2243], "bonded_neighbours_Å": {"Ge11": "H146 1.62, Ge23 2.45, Ge27 2.50, Si145 2.51, Sn12 2.94", "Sn12": "Ge28 2.72, Ge24 2.75, Ge11 2.94", "Si145": "H149 1.48, H147 1.48, H148 1.49, Ge11 2.51", "H146": "Ge11 1.62"}, "loewdin_charges_e": {"Ge11": -0.07, "Sn12": 0.18, "Si145": 0.55, "H146": 0.03, "mean of all atoms": 0.03}, "gap_eV": {"r²SCAN+rVV10": 0.74, "HSE06-D3(BJ)": 1.09}, "dipole_e_Å": 0.09}, {"state": "intermediate 1", "is": "a minimum", "energy_eV": -0.29, "lengths_Å": {"Si145–Sn12": 3.6, "H146–Ge11": 1.56, "Si145–H146": 3.13}, "other_bonds_since_the_reactants": "Ge11–Si145 formed, and Ge11–Sn12 parted"}, {"state": "the path's end", "is": "no minimum, but the point to which the atoms were dragged", "energy_eV": -0.22, "lengths_Å": {"Si145–Sn12": 3.22, "H146–Ge11": 1.56, "Si145–H146": 3.15}, "other_bonds_since_the_reactants": "Ge11–Si145 formed"}]}, "structures": {"about": "Positions in Å of the reacting groups and the atoms that hold them, with the vacuum along +z. The slab is periodic in its plane, so two bonded atoms may be printed a cell apart. The minima and saddles are r²SCAN+rVV10's.", "the path's start": "Ge11 8.83 8.00 15.05; Sn12 11.43 8.00 16.00; Ge23 8.08 5.86 14.10; Ge24 11.92 6.09 14.13; Ge27 8.08 10.14 14.10; Ge28 11.92 9.92 14.13; Si145 7.98 7.82 18.13; H146 7.68 8.07 16.65; H147 6.64 7.71 18.77; H148 8.75 6.57 18.23; H149 8.73 8.99 18.63", "the saddle": "Ge11 8.54 7.96 15.19; Sn12 11.37 8.08 15.99; Ge23 8.07 5.83 14.07; Ge24 11.88 6.11 14.14; Ge27 8.14 10.17 14.09; Ge28 11.91 9.96 14.10; Si145 8.50 7.45 17.65; H146 7.33 8.17 16.24; H147 7.23 6.78 18.03; H148 9.62 6.53 17.99; H149 8.65 8.74 18.36"}, "run_times": ["relaxations with the learned potential PET-MAD and D3(BJ) (144 atoms): 32 s on 8 vCPUs (AMD EPYC).", "r²SCAN+rVV10 relaxation in our DFT code, with the learned potential PET-MAD choosing the steps, 8 runs (144 to 149 atoms): 85 to 352 s each on 16 vCPUs (AMD EPYC, Intel Xeon, Intel Xeon 6975P-C, Intel Xeon Platinum 8488C).", "r²SCAN+rVV10 single point in our DFT code, with a search for lower electronic states, 12 runs (144 to 149 atoms): 162 to 654 s each on 16 vCPUs (AMD EPYC, Intel Xeon).", "search for the step's paths with the learned potential PET-MAD and D3(BJ), 2 runs (149 to 163 atoms): 3,883 to 4,696 s each on 16 vCPUs (AMD EPYC).", "r²SCAN+rVV10 relaxation of a molecule in our DFT code, with the learned potential PET-MAD choosing the steps (5 atoms): 19 s on 8 vCPUs (AMD EPYC).", "r²SCAN+rVV10 single point of a molecule in our DFT code, with a search for lower electronic states (5 atoms): 20 s on 8 vCPUs (AMD EPYC).", "r²SCAN+rVV10 search for saddles and their ends in our DFT code, with the learned potential PET-MAD choosing the steps (149 atoms): 2,436 s on 16 vCPUs (AMD EPYC).", "rev-vdW-DF2 single point of a molecule in our DFT code, with a search for lower electronic states (5 atoms): 10 s on 8 vCPUs (AMD EPYC).", "RPBE single point of a molecule in our DFT code, with a search for lower electronic states (5 atoms): 6 s on 8 vCPUs (AMD EPYC).", "HSE06-D3(BJ) single point of a molecule in our DFT code, with a search for lower electronic states (5 atoms): 15 s on 8 vCPUs (AMD EPYC).", "rev-vdW-DF2 single point in our DFT code, with a search for lower electronic states, 2 runs (144 to 149 atoms): 181 to 194 s each on 16 vCPUs (AMD EPYC, Intel Xeon).", "RPBE single point in our DFT code, with a search for lower electronic states, 2 runs (144 to 149 atoms): 243 to 268 s each on 16 vCPUs (AMD EPYC).", "HSE06-D3(BJ) single point in our DFT code, with a search for lower electronic states (144 atoms): 32 s on one H200.", "rev-vdW-DF2 single points on 2 structures in our DFT code, with a search for lower electronic states (149 atoms): 458 s on 16 vCPUs (Intel Xeon).", "RPBE single points on 2 structures in our DFT code, with a search for lower electronic states (149 atoms): 470 s on 16 vCPUs (AMD EPYC).", "HSE06-D3(BJ) single points on 2 structures in our DFT code, with a search for lower electronic states (149 atoms): 73 s on one H200.", "r²SCAN+rVV10 force constants by finite differences in our DFT code (5 atoms): 48 s on 8 vCPUs (AMD EPYC).", "r²SCAN+rVV10 force constants by finite differences in our DFT code, 3 runs (144 to 149 atoms): 1,208 to 3,382 s each on 16 vCPUs (AMD EPYC).", "search for the lowest product with the learned potential PET-MAD and D3(BJ) (149 atoms): 256 s on 16 vCPUs (Intel Xeon).", "a run of our DFT code that needed more memory (149 atoms): 912 s on 16 vCPUs (Intel Xeon).", "HSE06-D3(BJ) single point in our DFT code, with a search for lower electronic states (149 atoms): 929 s on 32 vCPUs (AMD EPYC)."]}